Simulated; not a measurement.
{"formula": "MgAg2Zn", "space_group": "Fm-3m", "property": "surface energy and work function", "of": {"face": "(1 0 0)", "termination": "half a plane of Ag, with MgZn at 1.61 Å beneath it as cut"}, "method": {"name": "r²SCAN on a slab", "program": "dft", "known_error": "In our r²SCAN tests, work functions were 0.2 eV too low on average and up to 0.7 (37 faces of 16 crystals), and five elements' mean surface energies within 21% of measurement; compounds' are untested."}, "notes": ["The surface stress is rough: in our test on one face of a metal, it went from 0.8 to 1.9 N/m with the mesh and the thickness.", "The cut leaves half of one plane on each side, and a face that ends in a whole plane can have very different values.", "The cut breaks 19.4 Ag–Ag (3.21 Å), 19.4 Ag–Zn (2.78 Å), 19.4 Mg–Ag (2.78 Å) and 9.7 Mg–Zn (3.21 Å) bonds per nm², for the two new faces together.", "The slab is bare and stoichiometric. A learned potential (PET-OMat) chose its cut and starting positions, from which r²SCAN relaxed it. A reconstruction may have been missed, and no other thickness was tried."], "structure": {"cell": {"a": 6.421}, "sites": [["Mg", "4a", 0, 0, 0], ["Ag", "8c", 0.25, 0.25, 0.25], ["Zn", "4b", 0.5, 0.5, 0.5]], "relaxed_in": "r²SCAN", "starting_structure": "a measured one from the Crystallography Open Database", "slab": {"atoms": 40, "thickness_A": 16.1, "surface_cell": {"a": 4.54, "b": 9.08, "gamma": 90.0}}}, "values": {"surface_energy_J_per_m2": 1.18, "work_function_eV": 4.11, "tensile_surface_stress_averaged_over_directions_N_per_m": 0.5, "outer_atoms_move_out_from_slab_middle_A": {"Ag": -0.23}}, "ground_state": {"method": "r²SCAN", "program": "dft", "energy_above_hull_meV_per_atom": 4, "magnetic_order": "none"}, "notes_on_the_results": {"notes": ["Another cut of this face gives 1.12 J/m², as the mean of its two sides.", "Another cut of this face gives 1.16 J/m², as the mean of its two sides."]}, "run_times": {"this_property": ["The learned potential PET-OMat, first guess at the structure, which DFT may not use (4 atoms): 7 s on 4 vCPUs (AMD EPYC).", "The learned potential PET-OMat, screening and relaxations of candidate slabs, 3 runs (at most 112 atoms): from 25 s (1 face) to 79 s (8 faces) on 16 vCPUs, summing to 2.4 min.", "r²SCAN relaxation in a fixed cell, 7 runs (cell with vacuum): from 12 s (16 atoms, 64 k-points, 4 steps) to 88 s (40 atoms, 32 k-points, 6 steps) on 16 vCPUs (AMD EPYC), summing to 5.0 min.", "r²SCAN single point, 6 runs (cell with vacuum): from 27 s (20 atoms, 144 k-points) to 79 s (32 atoms, 84 k-points) on 16 vCPUs (AMD EPYC), summing to 5.3 min.", "r²SCAN single point, 6 runs: from 28 s (4 atoms, 2,592 k-points) to 1.7 min (8 atoms, 1,512 k-points) on 4 vCPUs (AMD EPYC), summing to 5.9 min.", "Together these used 3.8 vCPU-hours.", "These runs were for 7 cuts of its faces together."]}}